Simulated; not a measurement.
{"formula": "Ca6BiO8", "space_group": "Fm-3m", "property": "relaxed structure and formation energy", "method": {"name": "r²SCAN", "program": "dft", "known_error": "On oxides and halides in our tests, it missed measured formation enthalpies by 0.07 eV per atom and volumes by 1% on average. Its competing phases and elements may have used one too. Put on one zero, their energies agreed within 0.13 meV per atom in nine of ten, but about one magnetic run in fifty ended in another state."}, "notes": ["A learned potential took the relaxation's first steps, and DFT finished it. No distortion of lower symmetry was looked for, except any that an order of spins or orbitals brings, so the crystal may be unstable against one.", "The values with spin–orbit coupling rest on a further run, with no atom moved and the spins started along c. All the others leave it out. In our tests on four compounds of Pb, formation energies lay 0.12 eV per atom below measured enthalpies on average without the coupling, and 0.03 below with it.", "The hull is built from a list of measured and predicted phases of these elements, in the same method. Most of those were relaxed by a learned potential and then loosely by DFT, which in a few left the potential's cell as it was.", "Without spin–orbit coupling, which lowers free atoms of Tl, Pb, Bi and Po, the cohesive energy is too high.", "The states at the Fermi level are averaged over about 0.1 eV.", "A label such as O1 counts that element's sites, in the structure's order.", "No start had opposed spins.", "The formation energy is relative to fcc Ca, rhombohedral Bi and O₂ molecules.", "Our list of phases has no other structure of this formula, so none was compared.", "Without a U, r²SCAN can turn an insulating oxide or halide with moments into a metal.", "r²SCAN can give a metal moments that are too large, or that the real one lacks, and can choose the wrong order."], "caution": "Some of these results are doubtful; see the notes after them.", "structure": {"cell": {"a": 9.632}, "sites": [["Ca", "24d", 0, 0.25, 0.25], ["Bi", "4a", 0, 0, 0], ["O", "8c", 0.25, 0.25, 0.25], ["O", "24e", 0.2325, 0, 0]], "relaxed_in": "r²SCAN", "before_relaxation": {"source": "a calculated one from the Alexandria database", "space_group": "Fm-3m", "cell": {"a": 9.724}, "sites": [["Ca", "24d", 0, 0.25, 0.25], ["Bi", "4a", 0, 0, 0], ["O", "8c", 0.25, 0.25, 0.25], ["O", "24e", 0.2333, 0, 0]]}}, "values": {"formation_energy_eV_per_atom": -2.771, "energy_above_hull_meV_per_atom": 51, "cohesive_energy_eV_per_atom": 5.27, "band_gap_eV": 0.0, "states_at_fermi_level_per_eV_per_atom": 0.21, "unenhanced_sommerfeld_coefficient_mJ_per_K2_per_mol_of_atoms": 0.49, "density_g_per_cm3": 4.29, "volume_Å3_per_atom": 14.89, "magnetic_order": "ferromagnetic", "kind_of_order_is_decided_in_this_method": false, "net_moment_μB_per_formula_unit": 0.39, "formation_energy_with_spin_orbit_eV_per_atom": -2.741, "band_gap_with_spin_orbit_eV": 0.0, "states_at_fermi_level_with_spin_orbit_per_eV_per_atom": 0.21, "dimensions_of_bonding": 3, "is_polar": false, "nearest_neighbours_Å": {"Bi–O": 2.24, "Ca–O": 2.41}, "neighbours": {"Ca": "6 O at 2.41 Å [CaO₆ octahedron, angles 82 to 98°]", "Bi": "6 O at 2.24 Å [BiO₆ octahedron]", "O1": "6 Ca at 2.41 Å", "O2": "1 Bi at 2.24 Å and 4 Ca at 2.41 Å"}, "shortest_distances_of_other_pairs_Å": {"Ca–Ca": 3.41, "Ca–Bi": 3.41}, "lowest_mixture_of_other_formulas": [{"formula": "CaO", "space_group": "Fm-3m", "share_of_atoms": 0.633, "formation_energy_eV_per_atom": -3.219, "structure_is_from": "the Materials Project"}, {"formula": "Ca4Bi2O9", "space_group": "P2_1/c", "share_of_atoms": 0.25, "formation_energy_eV_per_atom": -2.258, "structure_is_by_analogy": true}, {"formula": "CaBi2O4", "space_group": "C2/c", "share_of_atoms": 0.117, "formation_energy_eV_per_atom": -1.875, "structure_is_from": "the Materials Project"}], "energy_above_that_mixture_meV_per_atom": 51}, "notes_on_the_results": {"notes": ["The relaxed crystal is itself among the listed phases, one from Alexandria.", "The magnetic order is undecided, since the lowest states are too close to rank with confidence.", "Its Fermi level lies about 1.1 eV above a gap of about 1.3 eV, with 1 electron between them for every 15 atoms, and about 0.4 eV below a gap of about 2.3 eV, with 1 hole between them for every 15 atoms.", "By the formula's charges, its Bi has a partly filled s shell, so in the real crystal those ions may split into two valences, and have no moments. In our tests the lowest forms of BaBiO₃, SrBiO₃ and BiO₂ had two Bi sites and no moments."]}, "run_times": {"relaxation_and_ground_state": ["The learned potential PET-MAD, first guess at the structure, which DFT may not use (15 atoms): 13 s on 4 vCPUs (AMD EPYC).", "r²SCAN single point, 6 runs (15 atoms): from 7 s (5×5×5 k-mesh, light settings) to 28 s (432 k-points, spin-polarised) on 4 vCPUs (AMD EPYC), summing to 80 s.", "r²SCAN relaxation (15 atoms, 6×6×6 k-mesh, spin-polarised, 5 steps): 9 s on 16 vCPUs (AMD EPYC).", "r²SCAN single point with band energies, 2 runs (15 atoms, 432 k-points, spin-polarised): 12 s (bands at 6 k-points) and 15 s (bands at 45 k-points) on 16 vCPUs (AMD EPYC).", "r²SCAN single point with density of states (15 atoms, 5×5×5 k-mesh, 10×10×10 k-mesh for the density of states, spin-polarised): 10 s on 16 vCPUs (AMD EPYC).", "r²SCAN+SOC single point with density of states (15 atoms, 5×5×5 k-mesh, 10×10×10 k-mesh for the density of states): 2.0 min on 16 vCPUs (AMD EPYC).", "Together these used 50 vCPU-minutes."]}}